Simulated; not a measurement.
{"formula": "CsZnP3O9", "space_group": "R3", "property": "spin–orbit splittings at the band edges", "method": {"name": "r²SCAN with spin–orbit coupling", "program": "dft", "known_error": "In our tests on 11 semiconductors with no atom heavier than tellurium, r²SCAN's split-off energies were typically 5% under the measured ones (in Carrier and Wei, arXiv:cond-mat/0403409), while its gaps are usually too narrow, and its spin splittings have had only one test against measurement (Sakano et al., arXiv:1205.3005)."}, "notes": ["The bands, and so the gap, were made self-consistent with spin–orbit coupling, with no atom moved.", "Coordinates of k are in the reciprocal axes of the conventional cell.", "The remaining notes are on the crystal's structure and ground state.", "The gap in r²SCAN is typically 20 to 30% too narrow, by our tests."], "values": {"r²SCAN_gap_without_the_coupling_eV": 5.74, "r²SCAN_gap_with_the_coupling_eV": 5.73, "valence_top_at": "zone-boundary point k = (0.5, 0.5, 0)", "conduction_bottom_at": "Γ", "valence_spin_splitting_meV": 0, "valence_spin_splitting_coefficient_α_eV_Å": "under 0.05", "conduction_spin_splitting_meV": 0, "conduction_spin_splitting_coefficient_α_eV_Å": "under 0.05"}, "structure": {"cell": {"a": 10.334, "c": 7.422}, "sites": [["Cs", "3a", 0, 0, 0], ["Zn", "3a", 0, 0, 0.4988], ["P", "9b", 0.0948, 0.3364, 0.3418], ["O", "9b", 0.0019, 0.3156, 0.8561], ["O", "9b", 0.0883, 0.1897, 0.3381], ["O", "9b", 0.1906, 0.0986, 0.6587]], "relaxed_in": "r²SCAN", "starting_structure": "a guess, made by putting other elements into another crystal's structure, and relaxing or resizing it with learned potentials"}, "ground_state": {"method": "r²SCAN", "program": "dft", "energy_above_hull_meV_per_atom": 0, "magnetic_order": "none"}, "notes_on_the_results": {"notes": ["Without the coupling, neither edge is a threefold level that lies clear of the other bands, so no split-off energy is given.", "Spins at the valence edge: the band's two branches lie within 1 meV of each other. Near the zone-boundary point k = (0.5, 0.5, 0) they have no splitting that is linear in k, or one with a coefficient under 0.05 eV Å. The fit gives about 0.024, which is too small to be resolved here.", "Spins at the conduction edge: the band's two branches lie within 1 meV of each other. Near Γ they have no splitting that is linear in k, or one with a coefficient under 0.05 eV Å."]}, "run_times": {"this_property": ["r²SCAN+SOC single point with band energies (14 atoms, 54 k-points, with a search for the band edges over many further k-points): 31 s on 16 vCPUs (Intel Xeon)."]}}